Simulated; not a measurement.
{"formula": "Mg3Ru3Ge2Si", "space_group": "P-62m", "property": "band gap", "method": {"name": "HSE06, without phonons or spin–orbit coupling", "program": "dft", "known_error": "In our tests HSE06 closed several narrow gaps, of up to 0.3 eV, and an optical one of 0.75 eV. A zero can also be false where the real crystal has a lower symmetry."}, "values": {"band_gap_eV": 0.0}, "structure": {"cell": {"a": 6.877, "c": 3.277}, "sites": [["Mg", "3f", 0.385, 0, 0], ["Ru", "3g", 0.7397, 0, 0.5], ["Ge", "2d", "1/3", "2/3", 0.5], ["Si", "1a", 0, 0, 0]], "relaxed_in": "r²SCAN", "starting_structure": "a guess, made by putting other elements into another crystal's structure, and relaxing or resizing it with learned potentials"}, "ground_state": {"method": "r²SCAN", "program": "dft", "energy_above_hull_meV_per_atom": 7, "band_gap_eV": 0.0, "magnetic_order": "none"}, "run_times": {"this_property": ["HSE06 single point with band energies (9 atoms, 128 k-points, bands at 2 k-points): 43 s on 16 vCPUs (AMD EPYC)."]}}